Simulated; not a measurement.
{"formula": "C3H4CdIN3S", "space_group": "P2_1/c", "property": "relaxed structure and formation energy", "method": {"name": "r²SCAN+rVV10", "program": "dft", "known_error": "On molecular and organic crystals with hydrogen in our tests, none with a Hubbard U, it put 14 formation energies 0.1 eV per atom below their measured enthalpies, and made volumes 5% too small, on average. Its competing phases and elements may have used any of our builds. Put on one zero, their energies agreed within 0.13 meV per atom in nine of ten, but about one magnetic run in fifty ended in another state."}, "notes": ["The values with spin–orbit coupling rest on a further run, with no atom moved. All the others leave it out.", "The hull is built from a list of measured and predicted phases of these elements, in the same method. Most of those were relaxed by a learned potential and then loosely by DFT, which in a few left the potential's cell as it was.", "The formation energy leaves out zero-point energy, which matters with so much hydrogen.", "An organic compound can lie far above the hull and still keep, since its bonds change only over high barriers.", "The groups are judged by their atoms' distances, and leave out bonds to metals.", "A label such as C1 counts that element's sites, in the structure's order.", "Our list of phases has no other structure of this formula, so none was compared.", "The gap in r²SCAN+rVV10 is typically 20 to 30% too narrow, by our tests."], "values": {"formation_energy_eV_per_atom": -0.132, "energy_above_hull_meV_per_atom": 226, "cohesive_energy_eV_per_atom": 4.19, "band_gap_eV": 3.91, "gap_is_direct": true, "least_direct_gap_eV": 3.91, "density_g_per_cm3": 2.98, "volume_Å3_per_atom": 15.15, "magnetic_order": "none", "formation_energy_with_spin_orbit_eV_per_atom": -0.13, "band_gap_with_spin_orbit_eV": 3.86, "least_direct_gap_with_spin_orbit_eV": 3.86, "covalent_groups_of_non_metals_per_formula_unit": {"C3H4N3S": 1}, "dimensions_of_bonding": 1, "is_polar": false, "nearest_neighbours_Å": {"C–H": 1.08, "C–N": 1.31, "C–S": 1.71, "Cd–N": 2.23, "Cd–I": 2.71}, "neighbours": {"Cd": "2 N at 2.23 and 2.29 Å (99° apart), 1 S at 2.54 Å and 1 I at 2.71 Å [CdN₂SI, with angles of 99 to 132°]", "C1": "1 H at 1.08 Å and 2 N at 1.31 and 1.35 Å (N–C–N 110°)", "C2": "2 N at 1.33 and 1.37 Å (108° apart) and 1 S at 1.71 Å", "C3": "3 H at 1.09 Å and 1 N at 1.45 Å", "N1 and N2": "1 C at 1.31 to 1.33 Å, 1 N at 1.37 Å (C–N–N 107 to 108°) and 1 Cd at 2.23 to 2.29 Å", "N3": "3 C (1 at 1.35, 1 at 1.37 and 1 at 1.45 Å)", "H1, H2, H3 and H4": "1 C at 1.08 to 1.09 Å", "S": "1 C at 1.71 Å and 1 Cd at 2.54 Å (C–S–Cd 97°)", "I": "1 Cd at 2.71 Å"}, "lowest_mixture_of_other_formulas": [{"formula": "NH4I", "space_group": "P4/nmm", "share_of_atoms": 0.462, "formation_energy_eV_per_atom": -0.499, "structure_is_from": "the Materials Project"}, {"formula": "C", "share_of_atoms": 0.231}, {"formula": "N2", "space_group": "P4_2/mnm", "share_of_atoms": 0.154, "formation_energy_eV_per_atom": -0.047, "structure_is_from": "the Materials Project"}, {"formula": "CdS", "space_group": "P6_3mc", "share_of_atoms": 0.154, "formation_energy_eV_per_atom": -0.786, "structure_is_from": "the Materials Project"}], "energy_above_that_mixture_meV_per_atom": 226}, "measured": ["Measured at an unlisted temperature: a = 6.999 Å, b = 10.311 Å, c = 12.944 Å and β = 118.44° (Jiang et al., CrystEngComm, 2010; COD 7205364). The relaxed volume is 4.1% smaller. In the measured cell, the relaxed fractional coordinates put every atom but H within 0.13 Å of its measured place, and every H within 0.37 Å. A measured place of H is often rough, above all where it was found with X-rays, which hardly see H and put it too near the atom that it is bonded to.", "Measured: volume 15.80 Å³/atom (296 K, diffraction)."], "structure": {"cell": {"a": 6.955, "b": 9.993, "c": 12.83, "beta": 117.94}, "sites": [["Cd", "4e", 0.1635, 0.0649, 0.4029], ["C", "4e", 0.2451, 0.7489, 0.6524], ["C", "4e", 0.3758, 0.7044, 0.0323], ["C", "4e", 0.4601, 0.0954, 0.8365], ["N", "4e", 0.1391, 0.6462, 0.0912], ["N", "4e", 0.2202, 0.6166, 0.015], ["N", "4e", 0.3938, 0.7095, 0.6193], ["H", "4e", 0.2207, 0.701, 0.7205], ["H", "4e", 0.3007, 0.1246, 0.8251], ["H", "4e", 0.4497, 0.0652, 0.7526], ["H", "4e", 0.4764, 0.5125, 0.601], ["S", "4e", 0.4759, 0.2883, 0.0432], ["I", "4e", 0.0699, 0.0936, 0.1738]], "relaxed_in": "r²SCAN+rVV10", "before_relaxation": {"source": "a measured one from the Crystallography Open Database", "space_group": "P2_1/c", "cell": {"a": 6.999, "b": 10.311, "c": 12.944, "beta": 118.44}, "sites": [["Cd", "4e", 0.1669, 0.0656, 0.4059], ["C", "4e", 0.2343, 0.7497, 0.643], ["C", "4e", 0.3662, 0.6989, 0.0272], ["C", "4e", 0.4684, 0.1033, 0.8449], ["N", "4e", 0.1281, 0.6481, 0.0847], ["N", "4e", 0.2117, 0.6153, 0.0102], ["N", "4e", 0.3841, 0.7138, 0.6109], ["H", "4e", 0.2102, 0.7072, 0.6991], ["H", "4e", 0.3215, 0.1326, 0.8161], ["H", "4e", 0.4829, 0.0626, 0.7823], ["H", "4e", 0.4963, 0.542, 0.5928], ["S", "4e", 0.4841, 0.2994, 0.0471], ["I", "4e", 0.0642, 0.089, 0.1783]]}}, "notes_on_the_results": {"notes": ["DFT reaches this structure both by itself and after a learned potential has taken the relaxation's first steps. No distortion of lower symmetry was looked for, except any that an order of spins or orbitals brings, so the crystal may be unstable against one.", "The strongest bonds, judged by their lengths, form chains, and the shortest contact between those is H–S at 2.77 Å. Between atoms other than H it is C–S at 3.47 Å.", "The formation energy is relative to hcp Cd, graphite, N₂ molecules, H₂ molecules, orthorhombic S₈ and solid I₂.", "No moments survive from a start with parallel spins.", "The band gap is direct, at Γ."]}, "run_times": {"relaxation_and_ground_state": ["The learned potential PET-MAD, first guess at the structure, which DFT may not use (52 atoms): 27 s on 4 vCPUs (AMD EPYC).", "r²SCAN+rVV10 single point, 3 runs (52 atoms, 12 k-points): from 8 s to 20 s (spin-polarised) on 16 vCPUs (AMD EPYC), summing to 45 s.", "r²SCAN+rVV10 relaxation, 5 runs (52 atoms): from 13 s (12 k-points, 2 steps) to 42 s (12 k-points, 13 steps) on 16 vCPUs (AMD EPYC), summing to 2.2 min.", "r²SCAN+rVV10 single point with band energies, 2 runs (52 atoms, 12 k-points): 9 s (bands at 5 k-points) and 33 s (bands at 59 k-points) on 16 vCPUs (AMD EPYC).", "r²SCAN+rVV10+SOC single point with band energies (52 atoms, 12 k-points, bands at 11 k-points): 28 s on 16 vCPUs (AMD EPYC).", "Together these used 68 vCPU-minutes."]}}